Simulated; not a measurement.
{"formula": "Y3Mg3Ag2", "space_group": "P-62m", "property": "optical response and colour of a metal", "method": {"name": "r²SCAN", "program": "dft", "known_error": "In our tests on 21 metals, its reflectance near 633 nm missed the measured one by 4 percentage points in the median, but by 19 to 28 in copper, TiN and AuAl₂, and in an earlier test by 38 in VN."}, "notes": ["The spectrum is that of independent particles, without local fields or spin–orbit coupling. The free electrons' damping isn't calculated, but taken as 0.1 eV. The transitions between bands are smeared by 0.1 eV, and their lifetimes, which would smooth peaks and dips, are left out.", "A reflectance is a flat surface's at normal incidence, and the colour is that of its mirror reflection in daylight. They and ε are means over polarisations. The film is free-standing and has that mean ε, and the sunlight is AM1.5G. The sphere is far smaller than the wavelength, and a value for a range is a mean over photon energy. The dip is the lowest clear local minimum from 390 to 750 nm, and its place is only rough.", "r²SCAN puts the filled d bands of Ag too high, so any transitions from them begin too low, in a true metal by some tenths of an eV.", "The lowest plasmon is taken as the first energy at which ε₁ rises through zero with an ε₂ under 2, or under 5 if that zero is sharp. The strongest peak of energy loss can lie far higher. Over 8 eV ε₁ often grazes zero, so the plasmon can be many eV wide, and another zero could have counted. Its energy hasn't been tested against measurement."], "values": {"unscreened_plasma_energy_of_free_electrons_eV": 3.71, "least_unscreened_plasma_energy_over_polarisations_eV": 3.41, "polarisation_of_plasmon_and_onset": "along c", "lowest_plasmon_eV": 11.27, "interband_onset_eV": null, "reflectance_percent": {"450 nm": 52, "550 nm": 64, "633 nm": 60, "650 nm": 59}, "permittivity_at_633_nm": {"ε1": -7.1, "ε2": 15}, "dip_in_reflectance": {"wavelength_nm": 650, "reflectance_percent": 59}, "interband_ε2": {"0.5 eV": 64, "0.75 eV": 52, "1 eV": 33, "1.25 eV": 22, "1.5 eV": 16, "2 eV": 14, "3 eV": 7.6, "5 eV": 4.7}, "plasmonic_quality_−ε1/ε2_at_633_nm": 0.49, "colour_CIELAB": {"L*": 82, "a*": -2, "b*": 9, "C*": 9}, "sunlight_absorbed_by_an_opaque_piece_percent": 34, "daylight_through_a_10_nm_film_percent": 37, "width_of_hyperbolic_range_eV": 0.0, "absorption_of_a_small_sphere_in_water_um2_per_um3": {"400 to 700 nm": 28, "700 to 1350 nm": 5.9}, "mean_interband_ε2_from_800_to_2500_nm": 35}, "structure": {"cell": {"a": 7.859, "c": 3.814}, "sites": [["Y", "3f", 0.4166, 0, 0], ["Mg", "3g", 0.7691, 0, 0.5], ["Ag", "2d", "1/3", "2/3", 0.5]], "relaxed_in": "r²SCAN", "starting_structure": "a calculated one from the Alexandria database"}, "ground_state": {"method": "r²SCAN", "program": "dft", "energy_above_hull_meV_per_atom": 64, "magnetic_order": "none"}, "notes_on_the_results": {"notes": ["The free electrons' plasma energy is 3.71 eV (3.4 across c and 4.2 along c). The plasmon is given for light polarised along c, where the crystal conducts best. With the transitions between bands, the lowest plasmon lies at 11.27 eV, where that polarisation's ε₁ rises through zero and ε₂, with the free electrons' part, is 0.34.", "Up to 8 eV, the mean ε₂ of the transitions between bands has a local peak of 5.4 at 4.8 eV. For light polarised along c, the ε₂ of the transitions between bands is already over 1 at 0.3 eV, the lowest energy that is looked at, so no onset is given. A clear window, in which it stays under 1 just above the plasmon, is looked for only where the plasmon lies under 5 eV.", "At 633 nm, depending on the polarisation, it reflects 63% across c and 53% along c, a contrast of 9 points by the unrounded values.", "Between 0.5 and 5 eV, a small sphere of it in water absorbs with its most prominent peak at 3.80 eV, where its cross-section for each volume is 97 μm² per μm³ and ε is −2.4 + 3.4i. The sphere's plasmon needs ε₁ near −3.5 and a small ε₂.", "From 4.44 eV to 4.69 eV, ε₁ is negative for one polarisation and positive for another, and that is the widest of several such stretches. But to count as hyperbolic it has to be larger in size than ε₂ in both, and no such range is 0.05 eV wide. Within that stretch it comes nearest at 4.56 eV, where ε is 0.36 + 4.7i across c and −1.6 + 5.0i along c."]}, "run_times": {"this_property": ["r²SCAN single point with independent-particle optics (8 atoms, 432 k-points, 126 bands, k·p interpolation between the k-points): 80 s on 4 vCPUs (AMD EPYC)."]}}